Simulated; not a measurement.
{"formula": "NdCr2B6", "space_group": "Immm", "property": "electric field gradients and quadrupole couplings", "method": {"name": "r²SCAN", "program": "our DFT code", "known_error": "In our tests on 74 crystals, none a known magnet or with a U, 83 quadrupole couplings lay typically 10% from the measured ones, but small ones can be far off, and in four salts with nearly degenerate d orbitals Fe's Mössbauer splittings were mostly 1.6 to 3 times too large."}, "notes": ["The gradients are for atoms at rest. Vzz is the tensor's principal value of largest size. A coupling is the size of eQVzz/h, for the isotope's tabulated quadrupole moment Q (Stone, IAEA, INDC(NDS)-0833, 2021). A site's number counts its element's sites in the structure's order.", "The gradients are those of the magnetic state, whose order, uneven filling of the orbitals or slight distortion can give a site a gradient or an asymmetry that the structure's symmetry forbids. Where it makes a site's atoms differ, the largest is given. An NQR line leaves out the hyperfine field of that order, which would split it.", "In our tests on five metals of lanthanides with 4f in the core, each relaxed in both codes, our DFT code's and VASP's gradients at atoms other than the lanthanide and Pt differed by up to a quarter, and small ones and their asymmetries by more.", "Any hyperfine field from the 4f moments of Nd is left out.", "The remaining notes are on the crystal's structure and ground state.", "Nd is calculated as trivalent, with its 4f electrons held in the core, so their moment and levels are left out. Its PAW file is pslibrary's, regenerated with an added f projector that was set by agreement with VASP.", "r²SCAN puts the magnetic metals Cr, Fe and Co too low in energy beside many of their compounds, so one that has been made can seem unstable, most of all where that element is among its competing phases.", "r²SCAN can give a metal moments that are too large, or that the real one lacks, and can choose the wrong order."], "caution": "Some of these results are doubtful; see the notes after them.", "structure": {"cell": {"a": 3.117, "b": 6.612, "c": 8.316}, "sites": [["Nd", "2a", 0, 0, 0], ["Cr", "4j", 0.5, 0, 0.3453], ["B", "4h", 0, 0.1383, 0.5], ["B", "8l", 0, 0.2344, 0.3024]], "relaxed_in": "r²SCAN", "starting_structure": "a calculated one from the Materials Project"}, "values": {"sites": {"Nd": {"Vzz_1e21_V_per_m2": null}, "Cr": {"Vzz_1e21_V_per_m2": 3.65, "asymmetry": 0.47, "isotope": "53Cr", "quadrupole_coupling_size_MHz": 13.3, "highest_NQR_line_MHz": 6.86}, "B1": {"Vzz_1e21_V_per_m2": -0.38, "asymmetry": 0.33, "Vzz_axis": "along c", "isotope": "11B", "quadrupole_coupling_size_MHz": 0.369, "highest_NQR_line_MHz": 0.188}, "B2": {"Vzz_1e21_V_per_m2": 0.77, "asymmetry": 0.77, "Vzz_axis": "at 63° to its shortest bond (to B)", "isotope": "11B", "quadrupole_coupling_size_MHz": 0.758, "highest_NQR_line_MHz": 0.415}}}, "ground_state": {"method": "r²SCAN", "program": "our DFT code", "energy_above_hull_meV_per_atom": 21, "magnetic_order_without_4f_moments": "antiferromagnetic"}, "notes_on_the_results": {"notes": ["In 10²¹ V/m², Vzz comes out as +7.7 (asymmetry 0.88) at Nd. That isn't given as a value, since the 4f electrons are frozen as a round shell, which leaves out their own gradient.", "By Löwdin's projections, B1's p orbital along the axis of Vzz holds 0.88 electrons, and the two across it 0.86 each on average; B2's p orbital along the axis of Vzz holds 0.80 electrons, and the two across it 0.88 each on average. These counts move charge from anions to cations, so they compare only between sites with like neighbours, and to about 0.03 electron. In our tests an imbalance of under 0.2 electron followed the gradient poorly.", "At Cr, a coarser mesh of k-points may change the gradient by up to a quarter, or by 0.04 × 10²¹ V/m² where it is small.", "Where the asymmetry is near 1, Vzz's sign and axis say little."]}, "run_times": {"this_property": ["Our DFT code, r²SCAN single point with electric field gradients, 2 runs (18 atoms, spin-polarised): 37 s (504 k-points) and 59 s (1,152 k-points) on 16 vCPUs (AMD EPYC).", "Our DFT code, r²SCAN single point (18 atoms, 504 k-points, spin-polarised): 37 s on 16 vCPUs (AMD EPYC).", "Together these used 35 vCPU-minutes."]}}